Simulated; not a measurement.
{"formula": "Y3Au4Zn7", "space_group": "C2/m", "property": "relaxed structure and formation energy", "method": {"name": "r²SCAN", "program": "our DFT code", "known_error": "On alloys and other crystals with few anions or none in our tests, it missed measured formation enthalpies by 0.05 eV per atom and volumes by 1.5% on average. Its competing phases and elements may have used any of our builds. Put on one zero, their energies agreed within 0.13 meV per atom in nine of ten, but about one magnetic run in fifty ended in another state."}, "notes": ["A learned potential took the relaxation's first steps, and DFT finished it. No distortion of lower symmetry was looked for, except any that an order of spins or orbitals brings, so the crystal may be unstable against one.", "The values with spin–orbit coupling rest on a further run, with no atom moved. All the others leave it out. In our tests on six compounds, our DFT code and VASP differed by 0.01 eV per atom on average in the coupling's effect on the formation energy.", "The hull is built from a list of measured and predicted phases of these elements, in the same method. Most of those were relaxed by a learned potential and then loosely by DFT, which in a few left the potential's cell as it was.", "In our tests the cohesive energies of 22 transition metals missed by 0.4 eV per atom on average, and a compound carries its elements' errors in proportion.", "The states at the Fermi level are averaged over about 0.1 eV.", "A label such as Y1 counts that element's sites, in the structure's order.", "The formation energy is relative to hcp Y (ferromagnetic in r²SCAN, unlike the real metal; the moments lower that metal by about 40 meV per Y atom), fcc Au and hcp Zn.", "Our list of phases has no other structure of this formula, so none was compared."], "structure": {"cell": {"a": 15.698, "b": 4.431, "c": 8.958, "beta": 124.04}, "sites": [["Y", "2a", 0, 0, 0], ["Y", "4i", 0.2941, 0, 0.2913], ["Au", "4i", 0.1278, 0, 0.8458], ["Au", "4i", 0.3437, 0, 0.7071], ["Zn", "2c", 0, 0, 0.5], ["Zn", "4i", 0.138, 0, 0.4265], ["Zn", "4i", 0.3351, 0, 0.9842], ["Zn", "4i", 0.4994, 0, 0.6756]], "relaxed_in": "r²SCAN", "before_relaxation": {"source": "a calculated one from the Alexandria database", "space_group": "C2/m", "cell": {"a": 15.885, "b": 4.435, "c": 9.153, "beta": 124.2}, "sites": [["Y", "2a", 0, 0, 0], ["Y", "4i", 0.2939, 0, 0.2914], ["Au", "4i", 0.1269, 0, 0.844], ["Au", "4i", 0.3446, 0, 0.7112], ["Zn", "2c", 0, 0, 0.5], ["Zn", "4i", 0.1385, 0, 0.4268], ["Zn", "4i", 0.3337, 0, 0.9832], ["Zn", "4i", 0.4992, 0, 0.6759]]}}, "values": {"formation_energy_eV_per_atom": -0.577, "energy_above_hull_meV_per_atom": 0, "cohesive_energy_eV_per_atom": 3.17, "band_gap_eV": 0.0, "states_at_fermi_level_per_eV_per_atom": 0.43, "unenhanced_sommerfeld_coefficient_mJ_per_K2_per_mol_of_atoms": 1.0, "density_g_per_cm3": 9.73, "volume_Å3_per_atom": 18.44, "magnetic_order": "none", "formation_energy_with_spin_orbit_eV_per_atom": -0.598, "band_gap_with_spin_orbit_eV": 0.0, "states_at_fermi_level_with_spin_orbit_per_eV_per_atom": 0.43, "dimensions_of_bonding": 3, "is_polar": false, "nearest_neighbours_Å": {"Au–Zn": 2.56, "Zn–Zn": 2.59, "Y–Au": 3.01, "Y–Zn": 3.07}, "neighbours": {"Y1": "6 Au (2 at 3.01 and 4 at 3.26 Å) and 6 Zn (2 at 3.17 and 4 at 3.35 Å)", "Y2": "10 Zn at 3.07 to 3.48 Å and 6 Au (4 at 3.10, 1 at 3.33 and 1 at 3.35 Å)", "Au1": "6 Zn at 2.56 to 2.80 Å and 4 Y (1 at 3.01, 2 at 3.10 and 1 at 3.33 Å)", "Au2": "5 Zn (1 at 2.56, 3 at 2.61 and 1 at 2.77 Å) and 5 Y (2 at 3.10, 2 at 3.26 and 1 at 3.35 Å)", "Zn1": "2 Au at 2.58 Å, 6 Zn (2 at 2.59 and 4 at 2.72 Å) and 4 Y at 3.48 Å", "Zn2": "3 Zn (1 at 2.59 and 2 at 2.86 Å), 3 Au (2 at 2.61 and 1 at 2.77 Å) and 4 Y (2 at 3.07, 1 at 3.17 and 1 at 3.29 Å)", "Zn3": "4 Au (3 at 2.56 and 1 at 2.76 Å), 1 Zn at 2.68 Å and 5 Y (2 at 3.08, 1 at 3.16 and 2 at 3.35 Å)", "Zn4": "3 Au (1 at 2.61 and 2 at 2.80 Å), 6 Zn at 2.68 to 3.16 Å and 2 Y at 3.09 and 3.13 Å"}, "shortest_distances_of_other_pairs_Å": {"Y–Y": 3.83, "Au–Au": 3.89}, "lowest_mixture_of_other_formulas": [{"formula": "YAu2Zn3", "space_group": "P6/mmm", "share_of_atoms": 0.519, "formation_energy_eV_per_atom": -0.538, "structure_is_from": "OQMD"}, {"formula": "YAuZn", "space_group": "Pnma", "share_of_atoms": 0.338, "formation_energy_eV_per_atom": -0.749, "structure_is_by_analogy": true}, {"formula": "Y2Zn17", "space_group": "R-3m", "share_of_atoms": 0.143, "formation_energy_eV_per_atom": -0.283, "structure_is_from": "the Materials Project"}], "energy_above_that_mixture_meV_per_atom": -4}, "notes_on_the_results": {"notes": ["The relaxed crystal is itself among the listed phases, one from Alexandria.", "No lower state came from starting with parallel or opposed spins."]}, "run_times": {"relaxation_and_ground_state": ["The learned potential PET-MAD, first guess at the structure, which DFT may not use (14 atoms): 15 s on 4 vCPUs (AMD EPYC).", "Our DFT code, r²SCAN single point, 4 runs (14 atoms): from 18 s (135 k-points, light settings) to 24 s (40 k-points, spin-polarised) on 4 vCPUs (AMD EPYC), summing to 78 s.", "Our DFT code, r²SCAN single point, 10 runs: from 8 s (14 atoms, 135 k-points, spin-polarised, light settings) to 39 s (28 atoms, 72 k-points, spin-polarised, light settings) on 16 vCPUs (AMD EPYC), summing to 3.2 min.", "Our DFT code, r²SCAN relaxation (14 atoms, 144 k-points, 5 steps): 20 s on 16 vCPUs (AMD EPYC).", "Our DFT code, r²SCAN single point with band energies (14 atoms, 189 k-points, bands at 270 k-points): 27 s on 16 vCPUs (AMD EPYC).", "Our DFT code, r²SCAN single point with density of states (14 atoms, 108 k-points, 864-point k-mesh for the density of states): 19 s on 16 vCPUs (AMD EPYC).", "Our DFT code, r²SCAN+SOC single point with density of states (14 atoms, 108 k-points, 864-point k-mesh for the density of states): 70 s on 16 vCPUs (AMD EPYC).", "Together these used 94 vCPU-minutes."]}}